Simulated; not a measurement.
{"formula": "CaGe3Se4", "space_group": "Pm", "property": "Bader charges", "method": {"name": "r²SCAN+rVV10, with Bader's analysis of the density", "program": "our DFT code", "known_error": "In our tests on over 100 crystals, our DFT code's and VASP's mean charges of an element differed by 0.01 e in the median, and by about 0.3 e at most, in perchlorates, where our DFT code's match a calculation with all the electrons."}, "notes": ["Sites are numbered by element in the order of the structure's list, and are given only where an element's atoms differ by 0.05 e or more.", "A Bader charge is not an oxidation state: in a salt it's usually smaller, and in an alloy it also counts how the atoms share the space.", "Our own script averages the atoms' charges, and gives any maximum of the density on a bond between two like atoms of a non-metal or metalloid to those atoms."], "caution": "The crystal's structure or ground state is in some doubt; see the notes after the results.", "structure": {"cell": {"a": 4.184, "b": 3.975, "c": 11.604, "beta": 90.75}, "sites": [["Ca", "1a", 0, 0, 0], ["Ge", "1a", -0.0306, 0, 0.4973], ["Ge", "1b", 0.5233, 0.5, 0.762], ["Ge", "1b", 0.4927, 0.5, 0.2655], ["Se", "1a", 0.0788, 0, 0.2574], ["Se", "1a", 0.9308, 0, 0.746], ["Se", "1b", 0.5024, 0.5, 0.9868], ["Se", "1b", 0.5601, 0.5, 0.4865]], "relaxed_in": "r²SCAN+rVV10", "starting_structure": "a calculated one from the Open Quantum Materials Database"}, "values": {"mean_charges_e": {"Ca": 1.48, "Ge": 0.7, "Se": -0.9}, "charges_of_unlike_sites_e": {"Ge1": 0.74, "Ge2": 0.69, "Ge3": 0.68, "Se1": -0.84, "Se2": -0.83, "Se3": -1.22, "Se4": -0.7}, "mean_basin_volumes_Å3": {"Ca": 13.7, "Ge": 19.6, "Se": 30.1}}, "ground_state": {"method": "r²SCAN+rVV10", "program": "our DFT code", "energy_above_hull_meV_per_atom": 65, "magnetic_order": "none"}, "notes_on_the_results": {"notes": ["The remaining notes are on the crystal's structure and ground state.", "The crystal's relaxation moved far from the starting structure.", "At its size, the gap in r²SCAN+rVV10 is typically 20 to 40% too narrow, by our tests, and can be under half the real one."]}, "run_times": {"this_property": ["Our DFT code, r²SCAN+rVV10 single point with Bader charges (8 atoms, 196 k-points): 37 s on 4 vCPUs (AMD EPYC)."]}}